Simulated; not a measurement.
{"formula": "Ti3VRu2", "space_group": "P4/mmm", "property": "Mössbauer parameters", "of": {"nucleus": "99Ru"}, "method": {"name": "r²SCAN", "program": "dft", "known_error": "In our tests its isomer shifts missed 11 measured ones by 0.06 mm/s on average, of a range of 1.9."}, "notes": ["The parameters are for atoms at rest. Velocities are for the γ ray of 89.4 keV. The coupling is eQVzz, for the excited level's tabulated quadrupole moment Q of +231 mb (Stone, IAEA, INDC(NDS)-0833, 2021).", "The hyperfine field rests on the calculated magnetic order, leaves out its orbital and dipolar parts, which can be as large, and isn't given as a value. In our tests on two oxides, with parallel spins, it was 0.9 and 2.9 times the measured one.", "The isomer shift is against Ru metal, from the density at the nucleus by a straight line that is fitted to the measured shifts of 11 sites. Four of those are complex ions, which we calculated in salts of our own choice. We haven't compared this nucleus's calculated couplings with measured ones.", "The gradients are those of the magnetic state, whose order, uneven filling of the orbitals or slight distortion can give a site a gradient or an asymmetry that the structure's symmetry forbids.", "The remaining notes are on the crystal's structure and ground state.", "r²SCAN can give a metal moments that are too large, or that the real one lacks, and can choose the wrong order."], "caution": "Some of these results are doubtful; see the notes after them.", "structure": {"cell": {"a": 3.088, "c": 9.367}, "sites": [["Ti", "1a", 0, 0, 0], ["Ti", "2g", 0, 0, 0.3245], ["V", "1d", 0.5, 0.5, 0.5], ["Ru", "2h", 0.5, 0.5, 0.1641]], "relaxed_in": "r²SCAN", "starting_structure": "a calculated one from the Alexandria database"}, "values": {"sites": {"Ru": {"isomer_shift_mm_per_s": 0.04, "quadrupole_coupling_mm_per_s": -0.18, "Vzz_1e21_V_per_m2": -2.29, "asymmetry": 0, "Vzz_axis": "along c", "contact_hyperfine_field_T": null}}}, "ground_state": {"method": "r²SCAN", "program": "dft", "energy_above_hull_meV_per_atom": 0, "magnetic_order": "antiferromagnetic"}, "notes_on_the_results": {"notes": ["At Ru, a coarser mesh of k-points changes the quadrupole coupling by 0.01 mm/s.", "At Ru the calculation gives a contact hyperfine field of size 9.7 T.", "By Löwdin's projections, Ru's d orbitals hold 7.44 electrons, and dxy + dx²−y² − (dxz + dyz)/2 − dz² is −0.01, with z along the axis of Vzz. These counts move charge from anions to cations, so they compare only between sites with like neighbours, and to about 0.03 electron. A positive imbalance makes Vzz more positive, but uneven p orbitals, which aren't counted, often outweigh it."]}, "run_times": {"this_property": ["r²SCAN single point with electric field gradients, 2 runs (12 atoms, spin-polarised): 18 s (486 k-points) and 28 s (1,024 k-points) on 16 vCPUs (AMD EPYC).", "r²SCAN single point (12 atoms, 486 k-points, spin-polarised): 17 s on 16 vCPUs (AMD EPYC).", "Together these used 17 vCPU-minutes."]}}